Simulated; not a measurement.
{"formula": "EuSe", "space_group": "Fm-3m", "property": "the optical frequencies, with the atoms that move in each", "method": {"name": "lattice dynamics at Γ, starting from the crystal as relaxed in vdW-DF2", "program": "VASP 6.6.1", "run_in": "vdW-DF2", "as_run": ["VASP calculated the vibrations at Γ from displacements in vdW-DF2, for the relaxed crystal, in its magnetic order."], "in_general": "The harmonic frequencies at the zone centre of the primitive cell are calculated in the ground state's own method and magnetic order, for a metal or an insulator. They leave out the longitudinal shift, anharmonicity and the rest of the zone, so they can't show that a crystal is stable. Against 15 or more crystals' measurements, r²SCAN's and HSE06's highest frequency was typically 2 or 3% off, more if soft. Our DFT code gives the force constants, or VASP the forces on displaced atoms, from which our own scripts take them. The scripts impose the crystal's symmetry and the acoustic sum rule, and find the modes.", "caveats": ["The ground state's runs didn't search the filling of the open d or f shell, so a state of lower energy, perhaps with a gap, may have been missed."]}, "notes": ["VASP calculated the vibrations at Γ from displacements in vdW-DF2, for the relaxed crystal, in its magnetic order."], "structure": {"cell": {"a": 6.293}, "sites": [["Eu", "4a", 0, 0, 0], ["Se", "4b", 0.5, 0.5, 0.5]], "relaxed_in": "vdW-DF2", "starting_structure": "a measured one from the Crystallography Open Database"}, "values": {"lowest_optical_vibration_at_Γ_in_cm⁻¹": 118, "highest_vibration_at_Γ_without_the_longitudinal_shift_in_cm⁻¹": 118}, "notes_on_the_results": {"notes": ["Optical vibrations at Γ in cm⁻¹: 118 (×3). Its kinetic energy is 66% Se and 34% Eu.", "Each element's frequency in cm⁻¹, if one of its atoms moved in every primitive cell, all in step, with the other atoms held, as a root mean square over sites and directions: Eu 69 and Se 96. The root mean square of all the frequencies at Γ, with the three acoustic ones as zero, is 84 cm⁻¹."]}, "run_times": {"this_calculation": ["VASP, vdW-DF2 forces in one displaced cell for Γ phonons, 2 runs (2 atoms, 15×15×15 k-mesh, spin-polarised): 3.5 to 4.0 min each on 16 vCPUs."]}}